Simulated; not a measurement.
{"formula": "GaPO2S2", "space_group": "P1", "property": "spin–orbit splittings at the band edges", "method": {"name": "r²SCAN with spin–orbit coupling", "program": "dft", "known_error": "In our tests on 11 semiconductors with no atom heavier than tellurium, r²SCAN's split-off energies were typically 5% under the measured ones (in Carrier and Wei, arXiv:cond-mat/0403409), while its gaps are usually too narrow, and its spin splittings have had only one test against measurement (Sakano et al., arXiv:1205.3005)."}, "notes": ["The bands, and so the gap, were made self-consistent with spin–orbit coupling, with no atom moved.", "Coordinates of k are in the reciprocal axes of the conventional cell.", "The remaining notes are on the crystal's structure and ground state.", "The gap in r²SCAN is typically 20 to 30% too narrow, by our tests."], "structure": {"cell": {"a": 5.099, "b": 5.349, "c": 5.424, "alpha": 94.08, "beta": 115.55, "gamma": 114.75}, "sites": [["Ga", "1a", 0, 0, 0], ["P", "1a", 0.4985, 0.2301, 0.7688], ["O", "1a", 0.2513, 1.0004, 0.8345], ["O", "1a", 0.7231, 0.1203, 0.7445], ["S", "1a", 0.2837, 0.3543, 0.4252], ["S", "1a", 0.759, 0.6021, 0.1072]], "relaxed_in": "r²SCAN", "starting_structure": "a calculated one from the Open Quantum Materials Database"}, "values": {"r²SCAN_gap_without_the_coupling_eV": 3.5, "r²SCAN_gap_with_the_coupling_eV": 3.49, "valence_top_at": "zone-boundary point k = (0, 0.5, −0.5)", "conduction_bottom_at": "near k = (−0.1, 0.17, 0.48)", "valence_spin_splitting_meV": 0, "valence_spin_splitting_coefficient_α_eV_Å": "under 0.05", "conduction_spin_splitting_meV": 7}, "ground_state": {"method": "r²SCAN", "program": "dft", "energy_above_hull_meV_per_atom": 83, "magnetic_order": "none"}, "notes_on_the_results": {"notes": ["Without the coupling, neither edge is a threefold level that lies clear of the other bands, so no split-off energy is given.", "Spins at the valence edge: the band's two branches lie within 1 meV of each other. Near the zone-boundary point k = (0, 0.5, −0.5) they have no splitting that is linear in k, or one with a coefficient under 0.05 eV Å. The fit gives about 0.022, which is too small to be resolved here.", "Spins at the conduction edge: the band's two branches lie 6.6 meV apart. The edge is a valley away from the k-points at which time reversal makes them meet, so it has no linear coefficient."]}, "run_times": {"this_property": ["r²SCAN+SOC single point with band energies (6 atoms, 80 k-points, with a search for the band edges over many further k-points): 14 s on 16 vCPUs (AMD EPYC)."]}}